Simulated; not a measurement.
{"formula": "LaCu2Zn5", "space_group": "Immm", "property": "Bader charges", "method": {"name": "r²SCAN, with Bader's analysis of the density", "program": "our DFT code", "known_error": "In our tests on over 100 crystals, our DFT code's and VASP's mean charges of an element differed by 0.01 e in the median, and by about 0.3 e at most, in perchlorates, where our DFT code's match a calculation with all the electrons."}, "notes": ["A Bader charge is not an oxidation state: in a salt it's usually smaller, and in an alloy it also counts how the atoms share the space.", "Our own script averages the atoms' charges, and gives any maximum of the density on a bond between two like atoms of a non-metal or metalloid to those atoms.", "Electrons between the atoms, as in an electride, count as an atom's unless the density has a maximum there."], "values": {"mean_charges_e": {"La": 1.51, "Cu": -0.55, "Zn": -0.08}, "mean_basin_volumes_Å3": {"La": 22.5, "Cu": 15.8, "Zn": 16.1}}, "structure": {"cell": {"a": 4.018, "b": 7.06, "c": 9.488}, "sites": [["La", "2a", 0, 0, 0], ["Cu", "4j", 0.5, 0, 0.2503], ["Zn", "2d", 0.5, 0, 0.5], ["Zn", "8l", 0, 0.1829, 0.3512]], "relaxed_in": "r²SCAN", "starting_structure": "a calculated one from the Alexandria database"}, "ground_state": {"method": "r²SCAN", "program": "our DFT code", "energy_above_hull_meV_per_atom": 69, "magnetic_order": "none"}, "run_times": {"this_property": ["Our DFT code, r²SCAN single point with Bader charges (8 atoms, 720 k-points): 50 s on 4 vCPUs (AMD EPYC)."]}}